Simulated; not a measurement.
{"formula": "KCrP2O7", "space_group": "P2_1/c", "property": "electric field gradients and quadrupole couplings", "method": {"name": "r²SCAN+U (U = 1 eV on Cr)", "program": "dft", "known_error": "In our tests on 74 crystals, none a known magnet or with a U, 83 quadrupole couplings lay typically 10% from the measured ones, but small ones can be far off, and in four salts with nearly degenerate d orbitals Fe's Mössbauer splittings were mostly 1.6 to 3 times too large."}, "notes": ["The gradients are for atoms at rest. Vzz is the tensor's principal value of largest size. A coupling is the size of eQVzz/h, for the isotope's tabulated quadrupole moment Q (Stone, IAEA, INDC(NDS)-0833, 2021). A site's number counts its element's sites in the structure's order.", "The gradients are those of the magnetic state, whose order, uneven filling of the orbitals or slight distortion can give a site a gradient or an asymmetry that the structure's symmetry forbids. Where it makes a site's atoms differ, the largest is given. An NQR line leaves out the hyperfine field of that order, which would split it.", "The remaining notes are on the crystal's structure and ground state.", "In our tests on oxides, the gap in r²SCAN with a U missed measured ones by 0.5 eV on average, and was about as often too wide as too narrow.", "r²SCAN+U can choose the wrong magnetic order, or give one to a crystal that really has none."], "values": {"sites": {"K": {"Vzz_1e21_V_per_m2": -1.42, "asymmetry": 0.07, "Vzz_axis": "at 26° to its shortest bond (to O)", "isotope": "39K", "quadrupole_coupling_size_MHz": 2.07, "highest_NQR_line_MHz": 1.04}, "Cr": {"Vzz_1e21_V_per_m2": 0.46, "asymmetry": 0.78, "isotope": "53Cr", "quadrupole_coupling_size_MHz": 1.66, "highest_NQR_line_MHz": 0.91}, "P1": {"Vzz_1e21_V_per_m2": 4.89, "asymmetry": 0.15}, "P2": {"Vzz_1e21_V_per_m2": 5.26, "asymmetry": 0.13}, "O1": {"Vzz_1e21_V_per_m2": 9.47, "asymmetry": 0.35, "isotope": "17O", "quadrupole_coupling_size_MHz": 5.86, "highest_NQR_line_MHz": 1.72}, "O2": {"Vzz_1e21_V_per_m2": 9.03, "asymmetry": 0.47, "isotope": "17O", "quadrupole_coupling_size_MHz": 5.59, "highest_NQR_line_MHz": 1.61}, "O3": {"Vzz_1e21_V_per_m2": 10.8, "asymmetry": 0.2, "isotope": "17O", "quadrupole_coupling_size_MHz": 6.66, "highest_NQR_line_MHz": 1.98}, "O4": {"Vzz_1e21_V_per_m2": 10.5, "asymmetry": 0.12, "isotope": "17O", "quadrupole_coupling_size_MHz": 6.51, "highest_NQR_line_MHz": 1.95}, "O5": {"Vzz_1e21_V_per_m2": 12.5, "asymmetry": 0.56, "isotope": "17O", "quadrupole_coupling_size_MHz": 7.76, "highest_NQR_line_MHz": 2.21}, "O6": {"Vzz_1e21_V_per_m2": 9.47, "asymmetry": 0.37, "isotope": "17O", "quadrupole_coupling_size_MHz": 5.86, "highest_NQR_line_MHz": 1.71}, "O7": {"Vzz_1e21_V_per_m2": 9.66, "asymmetry": 0.43, "isotope": "17O", "quadrupole_coupling_size_MHz": 5.98, "highest_NQR_line_MHz": 1.73}}}, "structure": {"cell": {"a": 7.34, "b": 9.929, "c": 8.191, "beta": 106.89}, "sites": [["K", "4e", 0.1761, 0.1774, 0.0546], ["Cr", "4e", 0.2351, 0.6002, 0.2621], ["P", "4e", 0.1322, 0.5973, 0.8321], ["P", "4e", 0.4413, 0.637, 0.6934], ["O", "4e", 0.0027, 0.5047, 0.2792], ["O", "4e", 0.0812, 0.7364, 0.7525], ["O", "4e", 0.1394, 0.5934, 0.0158], ["O", "4e", 0.3181, 0.6054, 0.515], ["O", "4e", 0.3404, 0.5595, 0.8182], ["O", "4e", 0.3585, 0.0803, 0.7641], ["O", "4e", 0.4523, 0.7144, 0.2444]], "relaxed_in": "r²SCAN+U (U = 1 eV on Cr)", "starting_structure": "a calculated one from the Materials Project"}, "ground_state": {"method": "r²SCAN+U", "program": "dft", "energy_above_hull_meV_per_atom": 0, "magnetic_order": "antiferromagnetic"}, "notes_on_the_results": {"notes": ["Among the atoms of K, Vzz lies along 2 different directions."]}, "run_times": {"this_property": ["r²SCAN+U single point with electric field gradients (88 atoms, 36 k-points, spin-polarised): 1.9 min on 16 vCPUs (AMD EPYC)."]}}